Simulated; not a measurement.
{"formula": "K2TeI2Cl4", "space_group": "I4/m", "property": "refractive index and optical absorption", "method": {"name": "r²SCAN+rVV10 by independent particles, moved to HSE06's gap, without excitons, local fields, phonons or spin–orbit coupling", "program": "dft", "known_error": "In our tests on 54 crystals with direct gaps over 1.2 eV, it missed the refractive index measured below the gap by 3% on average, while Abbe numbers were about a quarter too high, and absorption near the edge was often only half the measured."}, "notes": ["The onsets share the error of HSE06's gap. In our tests on 150 semiconductors to which it gave 1 to 4 eV, HSE06 missed the measured gap by 0.3 eV on average, and was up to about 1 eV too narrow in ionic ones.", "Coordinates of k are in the reciprocal axes of the conventional cell.", "The remaining notes are on the crystal's structure and ground state.", "The gap of a halide in r²SCAN+rVV10 is typically 25 to 35% too narrow, by our tests.", "With spin–orbit coupling a gap in r²SCAN+rVV10 is usually too narrow, so it needn't be nearer the real one than the gap without."], "caution": "Some of these results are doubtful; see the notes after them.", "values": {"refractive_index_at_long_wavelengths": 2.18, "electronic_permittivity": 4.75, "refractive_index_at_589_nm": 2.43, "refractive_index_at_589_nm_by_polarisation": {"across c": 2.14, "along c": 2.91}, "birefringence_at_long_wavelengths": 0.422, "birefringence_at_589_nm": 0.767, "abbe_number": null, "onset_of_direct_absorption_at_1_per_μm_eV": 2.85, "onset_above_band_gap_eV": 0.4, "onset_of_direct_absorption_at_10_per_μm_eV": 2.87, "direct_absorption_at_589_nm_per_μm": 0, "efficiency_of_an_ideal_solar_cell_0.5_μm_thick_by_direct_absorption_percent": 5.4}, "structure": {"cell": {"a": 7.403, "c": 10.808}, "sites": [["K", "4d", 0, 0.5, 0.25], ["Te", "2a", 0, 0, 0], ["I", "4e", 0, 0, 0.2718], ["Cl", "8h", 0.157, 0.3069, 0]], "relaxed_in": "r²SCAN+rVV10", "starting_structure": "a calculated one, made by putting other elements into a structure from the Materials Project or the Crystallography Open Database and relaxing it with the learned potential PET-OMat"}, "ground_state": {"method": "r²SCAN+rVV10", "program": "dft", "energy_above_hull_meV_per_atom": 20, "magnetic_order": "none"}, "notes_on_the_results": {"notes": ["Every transition is moved up by 0.41 eV, which makes the least direct gap 2.85 eV, as in HSE06. The band gap in HSE06 is 2.45 eV, and without phonons nothing is absorbed between the two.", "The transition across r²SCAN+rVV10's least direct gap, at the zone-boundary point k = (0.5, 0, 0.5), is allowed: its Kane energy 2|p|²/m is 2.50 eV, as a mean over polarisations (0.21 across c and 7.1 along c).", "The polarisations' onsets lie close together: their spread, from where one reaches 1 per μm to where all do, is 0.01 eV.", "Up to 10 eV, the mean ε₂, smoothed by 0.1 eV, has 5 peaks, of which the lowest in energy and the most prominent are 8.1 at 3.0 eV, 4.4 at 4.5 eV, 4.2 at 5.2 eV and 3.8 at 6.3 eV.", "The mean index rises by 0.3446 from 656 to 486 nm, for an Abbe number of 4.1, which doesn't count, since with phonons the crystal would absorb some of that light across its indirect gap.", "Sunlight (AM1.5G) offers 6.8 mA/cm² above the band gap of 2.45 eV, of which a film 500 nm thick on a mirror, with no reflection at its front, absorbs 2.7 by direct transitions. With only the radiative loss of a perfect absorber with that gap, a film's efficiency would be 5.4%. With so indirect a gap a real film also absorbs with a phonon's help, as silicon does, and could be far more efficient.", "Spin–orbit coupling, which is left out, narrows the least direct gap by 0.18 eV, and may move the onsets by as much."]}, "run_times": {"this_property": ["HSE06 single point with band energies (9 atoms, 3×3×3 k-mesh, bands at 4 k-points): 13 s on 16 vCPUs (AMD EPYC).", "r²SCAN+rVV10 single point with independent-particle optics (9 atoms, 4×4×4 k-mesh, 100 bands, k·p interpolation between the k-points): 56 s on 4 vCPUs (Intel Xeon).", "r²SCAN+rVV10 single point with independent-particle optics (9 atoms, 4×4×4 k-mesh, 1 k-point for the optics, 19 empty bands): 13 s on 4 vCPUs (AMD EPYC).", "Together these used 8.1 vCPU-minutes."]}}